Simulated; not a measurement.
{"formula": "ScCo4Si2", "space_group": "P4_2/mnm", "property": "electric field gradients and quadrupole couplings", "method": {"name": "r²SCAN", "program": "dft", "known_error": "In our tests on 74 crystals, none a known magnet or with a U, 83 quadrupole couplings lay typically 10% from the measured ones, but small ones can be far off, and in four salts with nearly degenerate d orbitals Fe's Mössbauer splittings were mostly 1.6 to 3 times too large."}, "notes": ["The gradients are for atoms at rest. Vzz is the tensor's principal value of largest size. A coupling is the size of eQVzz/h, for the isotope's tabulated quadrupole moment Q (Stone, IAEA, INDC(NDS)-0833, 2021).", "The gradients are those of the magnetic state, whose order, uneven filling of the orbitals or slight distortion can give a site a gradient or an asymmetry that the structure's symmetry forbids. Where it makes a site's atoms differ, the largest is given. An NQR line leaves out the hyperfine field of that order, which would split it.", "The remaining notes are on the crystal's structure and ground state.", "r²SCAN puts the magnetic metals Cr, Fe and Co too low in energy beside many of their compounds, so one that has been made can seem unstable, most of all where that element is among its competing phases.", "r²SCAN can give a metal moments that are too large, or that the real one lacks, and can choose the wrong order."], "caution": "Some of these results are doubtful; see the notes after them.", "values": {"sites": {"Sc": {"Vzz_1e21_V_per_m2": 1.61, "asymmetry": 0.09, "Vzz_axis": "along c", "isotope": "45Sc", "quadrupole_coupling_size_MHz": 8.55, "highest_NQR_line_MHz": 1.83}, "Co": {"Vzz_1e21_V_per_m2": 1.45, "asymmetry": 0.32, "isotope": "59Co", "quadrupole_coupling_size_MHz": 14.7, "highest_NQR_line_MHz": 3.12}, "Si": {"Vzz_1e21_V_per_m2": -1.58, "asymmetry": 0.65}}}, "structure": {"cell": {"a": 6.828, "c": 3.777}, "sites": [["Sc", "2a", 0, 0, 0], ["Co", "8i", 0.1511, 0.5943, 0], ["Si", "4f", 0.2848, 0.2848, 0]], "relaxed_in": "r²SCAN", "starting_structure": "a calculated one, made by putting other elements into a structure from the Materials Project or the Crystallography Open Database and relaxing it with the learned potential PET-OMat"}, "ground_state": {"method": "r²SCAN", "program": "dft", "energy_above_hull_meV_per_atom": 61, "magnetic_order": "ferromagnetic"}, "notes_on_the_results": {"notes": ["At Co and Si, a coarser mesh of k-points may change the gradient by up to a quarter, or by 0.04 × 10²¹ V/m² where it is small."]}, "run_times": {"this_property": ["r²SCAN single point with electric field gradients, 2 runs (14 atoms, spin-polarised): 43 s (450 k-points) and 52 s (1,078 k-points) on 16 vCPUs (AMD EPYC)."]}}